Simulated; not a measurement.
{"formula": "CaZr4Zn5", "space_group": "P4/mmm", "property": "optical response and colour of a metal", "method": {"name": "r²SCAN", "program": "dft", "known_error": "In our tests on 21 metals, its reflectance near 633 nm missed the measured one by 4 percentage points in the median, but by 19 to 28 in copper, TiN and AuAl₂, and in an earlier test by 38 in VN."}, "notes": ["The spectrum is that of independent particles, without local fields or spin–orbit coupling. The free electrons' damping isn't calculated, but taken as 0.1 eV. The transitions between bands are smeared by 0.1 eV, and their lifetimes, which would smooth peaks and dips, are left out.", "A reflectance is a flat surface's at normal incidence, and the colour is that of its mirror reflection in daylight. They and ε are means over polarisations. The film is free-standing and has that mean ε, and the sunlight is AM1.5G. The sphere is far smaller than the wavelength, and a value for a range is a mean over photon energy.", "The lowest plasmon is taken as the first energy at which ε₁ rises through zero with an ε₂ under 2, or under 5 if that zero is sharp. The strongest peak of energy loss can lie far higher. Over 8 eV ε₁ often grazes zero, so the plasmon can be many eV wide, and another zero could have counted. Its energy hasn't been tested against measurement."], "values": {"unscreened_plasma_energy_of_free_electrons_eV": 2.28, "least_unscreened_plasma_energy_over_polarisations_eV": 1.1, "polarisation_of_plasmon_and_onset": "across c", "lowest_plasmon_eV": 14.4, "interband_onset_eV": null, "reflectance_percent": {"450 nm": 52, "550 nm": 55, "633 nm": 53, "650 nm": 53}, "permittivity_at_633_nm": {"ε1": 4.1, "ε2": 23}, "interband_ε2": {"0.5 eV": 53, "0.75 eV": 38, "1 eV": 32, "1.25 eV": 23, "1.5 eV": 24, "2 eV": 23, "3 eV": 14, "5 eV": 6.2}, "colour_CIELAB": {"L*": 79, "a*": -2, "b*": 2, "C*": 3}, "sunlight_absorbed_by_an_opaque_piece_percent": 45, "daylight_through_a_10_nm_film_percent": 20, "width_of_hyperbolic_range_eV": 0.0, "absorption_of_a_small_sphere_in_water_um2_per_um3": {"400 to 700 nm": 15, "700 to 1350 nm": 4.9}, "mean_interband_ε2_from_800_to_2500_nm": 33}, "structure": {"cell": {"a": 3.382, "c": 16.864}, "sites": [["Ca", "1a", 0, 0, 0], ["Zr", "2g", 0, 0, 0.2088], ["Zr", "2g", 0, 0, 0.4034], ["Zn", "1d", 0.5, 0.5, 0.5], ["Zn", "2h", 0.5, 0.5, 0.1202], ["Zn", "2h", 0.5, 0.5, 0.3072]], "relaxed_in": "r²SCAN", "starting_structure": "a calculated one from the Alexandria database"}, "ground_state": {"method": "r²SCAN", "program": "dft", "energy_above_hull_meV_per_atom": 23, "magnetic_order": "none"}, "notes_on_the_results": {"notes": ["The free electrons' plasma energy is 2.28 eV (2.7 across c and 1.1 along c). The plasmon is given for light polarised across c, where the crystal conducts best. That polarisation's ε₁ first rises through zero at 0.35 eV, but with an ε₂ of 61 that is too damped to count as a plasmon. The lowest zero that is sharp, or has little loss, is the plasmon at 14.40 eV.", "Up to 8 eV, the mean ε₂ of the transitions between bands has a local peak of 8.6 at 7.4 eV. For light polarised across c, the ε₂ of the transitions between bands is already over 1 at 0.3 eV, the lowest energy that is looked at, so no onset is given. A clear window, in which it stays under 1 just above the plasmon, is looked for only where the plasmon lies under 5 eV.", "At 633 nm, depending on the polarisation, it reflects 55% across c and 50% along c, a contrast of 5 points.", "The absorption of a small sphere of it in water has no strong, clear peak between 0.5 and 5 eV, but rises to 74 μm² per μm³ by 5 eV. The sphere's plasmon needs ε₁ near −3.5 and a small ε₂.", "From 5.23 eV to 5.50 eV, ε₁ is negative for one polarisation and positive for another, and that is the widest of several such stretches. But to count as hyperbolic it has to be larger in size than ε₂ in both, and no such range is 0.05 eV wide. Within that stretch it comes nearest at 5.36 eV, where ε is 0.53 + 5.9i across c and −2.6 + 5.3i along c."]}, "run_times": {"this_property": ["r²SCAN single point with independent-particle optics (10 atoms, 324 k-points, 162-point k-mesh for the optics, 142 bands, k·p interpolation between the k-points): 71 s on 4 vCPUs (AMD EPYC)."]}}